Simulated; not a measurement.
{"material": "amorphous Ge₃₂Sb₂₉Te₂₉Se₁₀", "nominal_atomic_percent": {"Ge": 32.0, "Sb": 29.0, "Se": 10.0, "Te": 29.0}, "how_its_cells_were_made": "A learned potential (a NEP) cooled 6 melts of about 100 atoms (starting temperature 1200 K) at 0.7 K/ps, under 0.3 GPa, and another, PET-MAD, annealed them. VASP, in r²SCAN+rVV10 without spin, then relaxed each glass's atoms and volume at 0 K. The melts were cooled under a load, which was chosen to bring six trial glasses near their measured densities. So fast a quench leaves more disorder than a real glass has, and the composition may really crystallise or unmix.", "cell": "Number 5 of 6. One cell's values scatter about the glass's.", "atoms_in_the_cell": {"Ge": 31, "Sb": 28, "Se": 10, "Te": 28}, "structure": {"method": "A learned potential's quench, last relaxed in r²SCAN+rVV10 by our DFT code.", "cubic_cell_side_angstrom": 14.368, "positions_angstrom": {"Ge": [[10.71, 11.46, 12.96], [12.01, 4.46, 1.42], [7.91, 5.72, 13.26], [4.98, 0.81, 13.26], [0.64, 2.56, 13.87], [2.09, 0.77, 10.46], [9.0, 12.9, 14.1], [1.59, 5.15, 2.62], [6.85, 11.45, 13.58], [9.72, 9.22, 1.76], [1.13, 13.4, 4.37], [0.83, 10.95, 4.93], [12.53, 11.12, 8.01], [2.75, 5.94, 4.74], [4.14, 4.46, 11.95], [2.06, 4.67, 13.25], [8.48, 2.88, 7.67], [6.75, 5.32, 5.21], [3.77, 12.19, 2.02], [9.29, 6.9, 2.49], [9.63, 5.23, 0.7], [7.35, 6.53, 7.25], [2.05, 8.39, 11.58], [7.67, 2.47, 11.09], [2.51, 4.92, 8.0], [9.81, 9.3, 13.69], [10.54, 2.85, 13.49], [0.34, 11.6, 8.98], [0.46, 4.56, 9.58], [8.73, 4.08, 4.46], [12.95, 11.02, 11.9]], "Sb": [[10.87, 13.15, 7.69], [13.23, 0.67, 0.75], [6.87, 4.98, 9.41], [11.98, 3.15, 7.21], [5.54, 4.7, 1.88], [13.58, 8.03, 0.67], [14.14, 3.3, 5.24], [3.05, 10.26, 6.25], [4.46, 4.01, 5.72], [6.12, 3.75, 13.58], [7.04, 9.63, 8.81], [11.89, 9.43, 9.98], [6.01, 1.59, 7.37], [12.84, 9.9, 5.67], [3.54, 14.27, 5.3], [13.31, 0.52, 4.9], [6.73, 7.08, 3.18], [7.89, 10.99, 2.59], [3.44, 11.67, 11.87], [8.91, 10.26, 5.26], [7.62, 9.22, 12.19], [6.99, 0.39, 4.92], [13.21, 0.52, 7.78], [9.18, 6.03, 10.83], [11.13, 12.14, 4.95], [4.84, 11.77, 4.54], [3.7, 8.33, 3.94], [4.83, 1.88, 3.51]], "Se": [[12.87, 4.16, 13.59], [10.03, 3.46, 11.03], [11.75, 2.22, 2.23], [9.36, 13.08, 2.07], [6.71, 7.6, 14.1], [14.11, 12.87, 10.93], [12.61, 5.12, 8.81], [1.04, 6.21, 6.36], [5.6, 8.15, 7.18], [13.59, 5.8, 2.75]], "Te": [[8.16, 3.27, 2.05], [5.88, 13.08, 11.63], [4.8, 6.58, 10.55], [7.26, 11.81, 6.96], [8.14, 0.63, 9.12], [2.86, 6.45, 0.69], [5.55, 14.01, 1.31], [10.66, 5.82, 4.45], [9.56, 1.73, 5.38], [1.32, 13.16, 1.75], [9.51, 7.83, 7.8], [4.06, 2.58, 10.15], [8.15, 0.91, 13.4], [14.31, 2.32, 10.93], [1.83, 2.62, 2.16], [4.23, 10.07, 9.73], [4.43, 10.39, 0.06], [11.71, 0.48, 12.84], [9.56, 11.4, 10.6], [1.39, 9.43, 2.8], [2.28, 12.88, 7.89], [0.43, 6.2, 11.81], [1.74, 2.43, 7.05], [0.59, 8.95, 9.35], [12.16, 10.12, 1.99], [2.29, 0.25, 13.11], [0.56, 10.06, 13.35], [11.41, 7.31, 13.22]]}}, "density": {"method": "The volume that VASP's r²SCAN+rVV10 gave after the learned potential's quench.", "known_error": "It was about 4% under the measured density in 32 chalcogenide glasses and films.", "g_per_cm3": 5.61}, "thermal_conductivity": {"method": "Calculated by the harmonic theory of Allen and Feldman, in r²SCAN+rVV10 without spin, by our plane-wave PAW DFT code. That relaxed the cell's atoms again at its volume, to 0.003 eV/Å, and found its force constants by perturbation theory, at 300 eV and Γ. They were interpolated to 4×4×4 wavevectors. The long-ranged forces of the Born charges are left out in this cell, where the filled and empty levels at that k-point, which may be a defect's, lie within 0.5 eV, and the levels there are smeared by 0.05 eV. A mode's diffusivity sums its couplings to the others by the heat flux, and we gave that sum's delta function a Gaussian's standard deviation of 0.33 meV, which is four spacings of the lower half of the modes. The modes have Bose–Einstein statistics, and the structure is frozen at every temperature. Anharmonicity, the long free paths of sound waves, any electrons' heat and a film's interfaces are left out.", "known_error": "It usually reads low, and it failed its check on changes. For about 35 chalcogenide glasses and films at room temperature, it gave a median of about 0.75 of the measured value, and 0.6 to 1.15 for eight in ten. Most bulk selenides read about 0.7, as did Ge₂Sb₂Te₅, the best-measured film, while one laboratory's films and two Te-rich glasses mostly read high. It followed the changes among bulk Ge–Ga–Se glasses, but among like tellurides it did worse than assuming none. Other temperatures are unchecked, and many such glasses soften or crystallise below 600 K.", "at_300_k_w_per_m_k": 0.159, "along_x_y_and_z_at_300_k_w_per_m_k": [0.161, 0.14, 0.177], "by_temperature_w_per_m_k": {"100 K": 0.148, "150 K": 0.155, "200 K": 0.157, "250 K": 0.159, "300 K": 0.159, "400 K": 0.16, "500 K": 0.16, "600 K": 0.161}}, "run_times": ["r²SCAN+rVV10 relaxation, perturbation theory and Allen–Feldman sums in our DFT code (97 atoms): 910 s on 16 vCPUs (AMD EPYC)."]}